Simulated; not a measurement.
{"formula": "RbLi2Be2F7", "space_group": "P2_1/c", "property": "elastic stiffness", "method": {"name": "r²SCAN, from the stresses under small strains with the atoms relaxed, at 0 K", "program": "dft", "known_error": "In our tests of r²SCAN on semiconductors and insulators without moments, the bulk modulus was typically 6% from the measured one (167 crystals), and the shear modulus 4%, mostly too high (57)."}, "notes": ["The remaining notes are on the crystal's structure and ground state.", "The gap of a halide in r²SCAN is typically 25 to 35% too narrow, by our tests."], "caution": "Some of these results are doubtful; see the notes after them.", "structure": {"cell": {"a": 12.227, "b": 4.906, "c": 9.965, "beta": 90.7}, "sites": [["Rb", "4e", 0.2495, 0.2351, 0.1423], ["Li", "4e", -0.0002, 0.196, 0.3447], ["Li", "4e", 0.498, 0.2114, 0.3537], ["Be", "4e", 0.1291, 0.6946, 0.4083], ["Be", "4e", 0.3638, 0.7361, 0.3945], ["F", "4e", 0.0351, 0.6696, 0.8262], ["F", "4e", 0.1242, 0.727, 0.0567], ["F", "4e", 0.1236, 0.1156, 0.8905], ["F", "4e", 0.2412, 0.6998, 0.8489], ["F", "4e", 0.3799, 0.0728, 0.8902], ["F", "4e", 0.3847, 0.6511, 0.0353], ["F", "4e", 0.4383, 0.6159, 0.7926]], "relaxed_in": "r²SCAN", "starting_structure": "a calculated one from the Materials Project"}, "values": {"bulk_modulus_GPa": null, "shear_modulus_GPa": null, "young_modulus_GPa": null, "poisson_ratio": null, "elastically_stable": null, "elastic_constants_GPa": null, "density_g_per_cm3": 2.78}, "ground_state": {"method": "r²SCAN", "program": "dft", "energy_above_hull_meV_per_atom": 0, "magnetic_order": "none"}, "notes_on_the_results": {"notes": ["A strain of about 1% moves atoms by up to 0.40 Å, too far for the stresses to be taken as linear in it, so there are no reliable elastic constants. The crystal is very soft along that motion, or unstable. Atoms of the site F7, counting that element's sites in the structure's order, move furthest, one of them roughly along [1−11], under the strain ε₅ = +1.5%, ε₆ = −1.5% (x along a and y in the plane of a and b).", "A linear fit to the stresses all the same gives, in GPa, C₁₁ = 44.7, C₁₂ = 17.5, C₁₃ = 22.1, C₂₂ = 54.3, C₂₃ = 17.6, C₃₃ = 47.0, C₄₄ = 14.1, C₅₅ = 11.2, C₆₆ = 16.6, C₁₅ = 0.3, C₂₅ = 0.4, C₃₅ = −5.2, C₄₆ = 0.6 (atoms relaxed under strains of about 1%, x along a and y in the plane of a and b). Hill's mean of those gives a bulk modulus of 28.8 GPa and a shear modulus of 13.8 GPa. These numbers may be far off, and don't count as results."]}, "run_times": {"this_property": ["r²SCAN relaxation in a fixed cell for the elastic constants, 8 runs (48 atoms, 36 k-points): from 25 s (6 steps) to 2.3 min (5 steps) on 16 vCPUs, summing to 8.0 min."]}}